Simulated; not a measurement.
{"formula": "RbNa2MnS4", "space_group": "I-42m", "property": "effective masses", "method": {"name": "r²SCAN+rVV10 without spin–orbit coupling or phonons, as the bare bands' conductivity masses, averaged over each edge's carriers at 300 K", "program": "The DFT code and BoltzTraP2 26.3.1", "known_error": "We have no test on magnets or on bands as narrow as its holes', whose masses depend strongly on the functional, and whose real carriers often hop as small polarons."}, "notes": ["A carrier's mass is the harmonic mean over directions.", "The distance to the next band is the least at one k-point, among the states within 0.1 eV of the edge.", "The moments are held in their order, which a real crystal may have lost at 300 K. Another order, even of nearly the same energy, can halve or double a heavy mass.", "The remaining notes are on the crystal's structure and ground state.", "Without a U, the gap in r²SCAN+rVV10 of a compound with moments on an open d shell can be several times too narrow.", "r²SCAN+rVV10 can choose the wrong magnetic order, or give one to a crystal that really has none."], "caution": "Some of these results are doubtful; see the notes after them.", "values": {"electron_mass_mₑ": 2.7, "electron_masses_by_direction_mₑ": {"in the ab plane": 2.2, "along c": 4.6}, "electron_density_of_states_mass_mₑ": 3.6, "effective_density_of_conduction_states_at_300_K_per_cm3": 1.7e+20, "distance_to_the_next_conduction_band_of_its_spin_eV": 0.09, "hole_mass_mₑ": 8.2, "hole_masses_by_direction_mₑ": {"in the ab plane": 6.3, "along c": 19}, "hole_density_of_states_mass_mₑ": 12, "effective_density_of_valence_states_at_300_K_per_cm3": 9.9e+20, "distance_to_the_next_valence_band_of_its_spin_eV": 0.06}, "structure": {"cell": {"a": 7.04, "c": 8.277}, "sites": [["Rb", "2a", 0, 0, 0], ["Na", "4d", 0, 0.5, 0.25], ["Mn", "2b", 0, 0, 0.5], ["S", "8i", 0.175, 0.175, 0.3566]], "relaxed_in": "r²SCAN+rVV10", "starting_structure": "a calculated one from the Alexandria database"}, "ground_state": {"method": "r²SCAN+rVV10", "program": "dft", "energy_above_hull_meV_per_atom": 122, "magnetic_order": "antiferromagnetic"}, "notes_on_the_results": {"notes": ["HSE06 puts a band edge in another valley, so the masses may differ from these.", "The magnetic cell is twice as large as the crystal's primitive cell. That folds the bands, so the next band can be the same one, brought from another wavevector."]}, "run_times": {"this_property": ["r²SCAN+rVV10 single point with band energies, 5 runs (16 atoms, 96 k-points, spin-polarised): from 9 s (bands at 24 k-points) to 49 s (bands at 135 k-points) on 16 vCPUs, summing to 2.4 min.", "BoltzTraP2, band interpolation and Boltzmann transport (16 atoms, 18 bands, 245 irreducible k-points): 6 s on 4 vCPUs (AMD EPYC).", "Together these used 39 vCPU-minutes."]}}